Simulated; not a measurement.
{"formula": "Au2B2Se3S", "space_group": "C2", "property": "Mössbauer parameters", "of": {"nucleus": "197Au"}, "method": {"name": "r²SCAN", "program": "dft", "known_error": "Those of linear gold(I) were 11 to 38% too small, and those of square-planar gold(III) up to 1.9 mm/s off, most of all where the measured one is near zero."}, "notes": ["Spin–orbit coupling is left out, which can move the gradients at and beside Au. In our tests it moved some heavy elements' by next to nothing, and Bi's in Bi₂Se₃ by over half.", "The line was fitted to shifts from −1.47 to +2.45 mm/s, so one outside that range may be further off.", "The remaining notes are on the crystal's structure and ground state.", "The gap in r²SCAN is typically 20 to 30% too narrow, by our tests."], "caution": "The crystal's structure or ground state is in some doubt; see the notes after the results.", "structure": {"cell": {"a": 10.797, "b": 5.687, "c": 5.507, "beta": 120.98}, "sites": [["Au", "4c", 0.1133, 0, 0.7947], ["B", "4c", 0.1219, 0.5025, 0.3771], ["Se", "2a", 0, 0.69, 0], ["Se", "4c", 0.2313, 0.2325, 0.3024], ["S", "2b", 0, 0.3539, 0.5]], "relaxed_in": "r²SCAN", "starting_structure": "a guess, made by putting other elements into a structure that a learned potential had relaxed, and scaling its cell"}, "values": {"sites": {"Au": {"isomer_shift_mm_per_s": null, "quadrupole_splitting_mm_per_s": 2.36, "Vzz_1e21_V_per_m2": 21.4, "asymmetry": 0.49, "Vzz_axis": "at 84° to its shortest bond (to S)"}}}, "ground_state": {"method": "r²SCAN", "program": "dft", "energy_above_hull_meV_per_atom": 235, "magnetic_order": "none"}, "notes_on_the_results": {"notes": ["The parameters are for atoms at rest. Velocities are for the γ ray of 77.3 keV. The splitting has the sign of eQVzz, for the ground level's tabulated quadrupole moment Q of +547 mb (Stone, IAEA, INDC(NDS)-0833, 2021).", "At Au the isomer shift comes out as −2.10 mm/s.", "By Löwdin's projections in the DFT code, Au's d orbitals hold 9.80 electrons, and dxy + dx²−y² − (dxz + dyz)/2 − dz² is −0.01, with z along the axis of Vzz. These counts move charge from anions to cations, so they compare only between sites with like neighbours, and to about 0.03 electron. A positive imbalance makes Vzz more positive, but uneven p orbitals, which aren't counted, often outweigh it.", "The isomer shift is against a source in Pt, from the density at the nucleus by a straight line that is fitted to the measured shifts of 12 sites. It misses those by nearly a fifth of their range, so the shift isn't given as a value.", "The remaining notes are on the crystal's structure and ground state.", "The crystal's relaxation moved far from the starting structure."]}, "run_times": {"this_property": ["r²SCAN single point with electric field gradients (8 atoms, 245 k-points): 22 s on 4 vCPUs (Intel Xeon).", "r²SCAN single point (8 atoms, 245 k-points): 41 s on 4 vCPUs (AMD EPYC).", "Together these used 4.2 vCPU-minutes."]}}